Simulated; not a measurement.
{"formula": "CePrGeBr2", "space_group": "P3m1", "property": "magnetic ground state among collinear orders", "method": {"name": "r²SCAN+rVV10", "program": "our DFT code", "known_error": "On compounds of Ce, Yb and the actinides in our tests, it told rightly whether a magnet has a net moment or is an antiferromagnet in 29 of 41, and gave moments to 30 of 43 that have no magnetic order. Its competing phases and elements may have used any of our builds. Put on one zero, their energies agreed within 0.13 meV per atom in nine of ten, but about one magnetic run in fifty ended in another state."}, "notes": ["The moments are spins alone, and a site's is that within a sphere whose radius is about 0.4 of its atom's shortest bond.", "Pr is calculated as trivalent, with its 4f electrons held in the core, so their moment and levels are left out. Its PAW file is pslibrary's, regenerated with an added f projector that was set by agreement with VASP.", "r²SCAN leaves the 4f electron of trivalent Ce at the Fermi level, which can make an insulator a metal. A partly filled 4f shell has several states in r²SCAN, and a calculation can end in one that is up to 0.1 eV per atom above the lowest.", "Beside the open 4f shell of trivalent Ce, Eu or Yb, the gap in r²SCAN+rVV10 usually opens at the 4f levels, and was 4 to 8 times too narrow in our tests on five oxides.", "The moment on Ce is the spin alone, without the orbital moment, which opposes the spin and is usually larger."], "caution": "Some of these results are doubtful; see the notes after them.", "structure": {"cell": {"a": 4.331, "c": 9.897}, "sites": [["Ce", "1a", 0, 0, 0], ["Pr", "1b", "1/3", "2/3", 0.3403], ["Ge", "1c", "2/3", "1/3", 0.1694], ["Br", "1a", 0, 0, 0.52], ["Br", "1b", "1/3", "2/3", 0.8229]], "relaxed_in": "r²SCAN+rVV10", "starting_structure": "a calculated one from the Open Quantum Materials Database"}, "values": {"magnetic_order_without_the_4f_moments_of_Pr": "antiferromagnetic", "kind_of_order_is_decided_in_this_method": false, "net_moment_without_the_4f_moments_of_Pr_μB_per_formula_unit": 0.0, "site_moments_without_the_4f_moments_of_Pr_μB": {"Ce": [1.02, -1.02]}, "list_of_orders": null}, "ground_state": {"method": "r²SCAN+rVV10", "program": "our DFT code", "energy_above_hull_meV_per_atom": 0}, "notes_on_the_results": {"notes": ["The magnetic order is undecided, since the lowest states are too close to rank with confidence. One of them has a net moment of 1.0 μB per formula unit, and the values are for another. Spins are opposed in 2/3 of the Ce–Ce pairs at 4.33 Å. The spins form alternating (011) layers, 3.5 Å apart.", "This is the lowest state found from five collinear starts. With the two compared states relaxed and with the full k-points, this state lies 0.6 meV per Ce below parallel spins.", "Two rougher runs on one structure, from the same starting spins, ended 57 meV per atom apart, probably in different states of the electrons, so the differences between the crystal's magnetic orders are in doubt."]}}